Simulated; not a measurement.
{"formula": "Ca2ZnGa3", "space_group": "Cm", "property": "relaxed structure and formation energy", "method": {"name": "r²SCAN", "program": "dft", "known_error": "On alloys and other crystals with few anions or none in our tests, it missed measured formation enthalpies by 0.05 eV per atom and volumes by 1.5% on average. Its competing phases and elements may have used one too. Put on one zero, their energies agreed within 0.13 meV per atom in nine of ten, but about one magnetic run in fifty ended in another state."}, "notes": ["A learned potential took the relaxation's first steps, and DFT finished it. No distortion of lower symmetry was looked for, except any that an order of spins or orbitals brings, so the crystal may be unstable against one.", "The hull is built from a list of measured and predicted phases of these elements, in the same method. Most of those were relaxed by a learned potential and then loosely by DFT, which in a few left the potential's cell as it was.", "The states at the Fermi level are averaged over about 0.1 eV.", "A label such as Ca1 counts that element's sites, in the structure's order.", "The formation energy is relative to fcc Ca, hcp Zn and α-Ga.", "Our list of phases has no other structure of this formula, so none was compared.", "The relaxed crystal is itself among the listed phases, one from the Materials Project."], "structure": {"cell": {"a": 10.563, "b": 4.453, "c": 7.32, "beta": 133.63}, "sites": [["Ca", "2a", 0, 0, 0], ["Ca", "2a", 0.086, 0, 0.5852], ["Zn", "2a", 0.376, 0, 0.1867], ["Ga", "2a", 0.3828, 0, 0.5746], ["Ga", "2a", 0.7022, 0, 0.3953], ["Ga", "2a", 0.7078, 0, 0.0141]], "relaxed_in": "r²SCAN", "before_relaxation": {"source": "a calculated one from the Materials Project", "space_group": "Cm", "cell": {"a": 10.564, "b": 4.464, "c": 7.329, "beta": 133.6}, "sites": [["Ca", "2a", 0, 0, 0], ["Ca", "2a", 0.0851, 0, 0.5841], ["Zn", "2a", 0.375, 0, 0.1861], ["Ga", "2a", 0.3823, 0, 0.5741], ["Ga", "2a", 0.7019, 0, 0.395], ["Ga", "2a", 0.7072, 0, 0.0132]]}}, "values": {"formation_energy_eV_per_atom": -0.546, "energy_above_hull_meV_per_atom": 0, "cohesive_energy_eV_per_atom": 2.91, "band_gap_eV": 0.0, "states_at_fermi_level_per_eV_per_atom": 0.31, "unenhanced_sommerfeld_coefficient_mJ_per_K2_per_mol_of_atoms": 0.73, "density_g_per_cm3": 4.73, "volume_Å3_per_atom": 20.77, "magnetic_order": "none", "dimensions_of_bonding": 3, "is_polar": true, "nearest_neighbours_Å": {"Zn–Ga": 2.57, "Ga–Ga": 2.62, "Ca–Ga": 3.06}, "neighbours": {"Ca1": "9 Ga at 3.06 to 3.30 Å, 3 Zn (1 at 3.19 and 2 at 3.32 Å) and 4 Ca (2 at 3.72 and 2 at 3.87 Å)", "Ca2": "9 Ga at 3.06 to 3.30 Å, 3 Zn (2 at 3.08 and 1 at 3.19 Å) and 4 Ca (2 at 3.72 and 2 at 3.87 Å)", "Zn": "4 Ga (2 at 2.57, 1 at 2.64 and 1 at 2.79 Å) and 6 Ca (2 at 3.08, 2 at 3.19 and 2 at 3.32 Å)", "Ga1": "3 Ga (2 at 2.62 and 1 at 2.63 Å), 1 Zn at 2.79 Å and 6 Ca at 3.06 to 3.30 Å", "Ga2": "3 Ga (2 at 2.62 and 1 at 2.83 Å), 1 Zn at 2.64 Å and 6 Ca at 3.06 to 3.28 Å", "Ga3": "2 Zn at 2.57 Å, 2 Ga at 2.63 and 2.83 Å and 6 Ca at 3.08 to 3.30 Å"}, "lowest_mixture_of_other_formulas": [{"formula": "CaGa2", "space_group": "P6_3/mmc", "share_of_atoms": 0.5, "formation_energy_eV_per_atom": -0.601, "structure_is_from": "the Materials Project"}, {"formula": "CaZnGa", "space_group": "Imm2", "share_of_atoms": 0.5, "formation_energy_eV_per_atom": -0.49, "structure_is_from": "our own calculations"}], "energy_above_that_mixture_meV_per_atom": 0}, "notes_on_the_results": {"notes": ["No moments survive from a start with parallel spins."]}, "run_times": {"relaxation_and_ground_state": ["The learned potential PET-MAD, first guess at the structure, which DFT may not use (6 atoms): 12 s on 4 vCPUs (AMD EPYC).", "r²SCAN single point, 4 runs (6 atoms): from 7 s (256 k-points, light settings) to 24 s (256 k-points, spin-polarised, light settings) on 4 vCPUs, summing to 62 s.", "r²SCAN relaxation (6 atoms, 320 k-points, 5 steps): 18 s on 4 vCPUs (Intel Xeon 6975P-C).", "r²SCAN single point with band energies (6 atoms, 360 k-points, bands at 505 k-points): 13 s on 16 vCPUs (AMD EPYC).", "Together these used 9.6 vCPU-minutes."]}}